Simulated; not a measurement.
{"formula": "Ba2SrSn2", "space_group": "P4/mbm", "property": "relaxed structure and formation energy", "method": {"name": "r²SCAN", "program": "dft", "known_error": "On alloys and other crystals with few anions or none in our tests, it missed measured formation enthalpies by 0.05 eV per atom and volumes by 1.5% on average. Its competing phases and elements may have used any of our builds. Put on one zero, their energies agreed within 0.13 meV per atom in nine of ten, but about one magnetic run in fifty ended in another state."}, "notes": ["A learned potential took the relaxation's first steps, and DFT finished it. No distortion of lower symmetry was looked for, except any that an order of spins or orbitals brings, so the crystal may be unstable against one.", "The values with spin–orbit coupling rest on a further run, with no atom moved and the spins started along c. All the others leave it out.", "The hull is built from a list of measured and predicted phases of these elements, in the same method. Most of those were relaxed by a learned potential and then loosely by DFT, which in a few left the potential's cell as it was.", "The states at the Fermi level are averaged over about 0.1 eV.", "The formation energy is relative to bcc Ba, fcc Sr (ferromagnetic in r²SCAN, unlike the real metal; the moments lower that metal by about 8 meV per Sr atom) and grey Sn.", "Our list of phases has no other structure of this formula, so none was compared.", "r²SCAN puts grey tin, the reference for Sn, about 0.1 eV per atom too far below white tin, the metal (against the real difference in Mehl et al., arXiv:2010.07168). So a metal's formation energy can be about 0.1 eV too high for each Sn atom, as our fit to measured intermetallics also finds, with a wide scatter. That changes its energy above the hull only where elemental Sn is a competing phase."], "caution": "Some of these results are doubtful; see the notes after them.", "values": {"formation_energy_eV_per_atom": -0.72, "energy_above_hull_meV_per_atom": 93, "cohesive_energy_eV_per_atom": 3.2, "band_gap_eV": 0.0, "states_at_fermi_level_per_eV_per_atom": 0.84, "unenhanced_sommerfeld_coefficient_mJ_per_K2_per_mol_of_atoms": 1.97, "density_g_per_cm3": 4.8, "volume_Å3_per_atom": 41.49, "magnetic_order": "ferromagnetic", "kind_of_order_is_decided_in_this_method": false, "net_moment_μB_per_formula_unit": 0.58, "formation_energy_with_spin_orbit_eV_per_atom": -0.725, "band_gap_with_spin_orbit_eV": 0.0, "dimensions_of_bonding": 3, "is_polar": false, "nearest_neighbours_Å": {"Sn–Sn": 2.93, "Sr–Sn": 3.59, "Ba–Sn": 3.69}, "neighbours": {"Ba": "6 Sn (4 at 3.69 and 2 at 3.73 Å) and 4 Sr at 4.21 Å", "Sr": "4 Sn at 3.59 Å and 8 Ba at 4.21 Å", "Sn": "1 Sn at 2.93 Å, 2 Sr at 3.59 Å and 6 Ba (4 at 3.69 and 2 at 3.73 Å)"}, "lowest_mixture_of_other_formulas": [{"formula": "BaSrSn", "space_group": "Pnma", "share_of_atoms": 0.6, "formation_energy_eV_per_atom": -0.791, "structure_is_by_analogy": true}, {"formula": "BaSn", "space_group": "Cmcm", "share_of_atoms": 0.4, "formation_energy_eV_per_atom": -0.846, "structure_is_from": "the Materials Project"}], "energy_above_that_mixture_meV_per_atom": 93}, "structure": {"cell": {"a": 8.946, "c": 5.184}, "sites": [["Ba", "4g", 0.1724, 0.6724, 0], ["Sr", "2b", 0, 0, 0.5], ["Sn", "4h", 0.3842, 0.8842, 0.5]], "relaxed_in": "r²SCAN", "before_relaxation": {"source": "a calculated one from the Alexandria database", "space_group": "P4/mbm", "cell": {"a": 8.921, "c": 5.231}, "sites": [["Ba", "4g", 0.1697, 0.6697, 0], ["Sr", "2b", 0, 0, 0.5], ["Sn", "4h", 0.3812, 0.8812, 0.5]]}}, "notes_on_the_results": {"notes": ["The magnetic order is undecided, since a rougher run with opposed spins, which are slight within the atomic spheres, ended near or below parallel spins and wasn't followed up. DFT often gives a metal weak moments that the real one lacks, so this one's may not be real.", "Its states at the Fermi level have no value with spin–orbit coupling, since the ground state and the further runs with it and without it don't all have the same net moment, which may or may not be the coupling's doing."]}, "run_times": {"relaxation_and_ground_state": ["The learned potential PET-MAD, first guess at the structure, which DFT may not use (10 atoms): 16 s on 4 vCPUs (AMD EPYC).", "r²SCAN single point, 6 runs (10 atoms): from 11 s (24 k-points, spin-polarised) to 21 s (80 k-points, spin-polarised, light settings) on 4 vCPUs (AMD EPYC), summing to 98 s.", "r²SCAN single point, 3 runs (20 atoms, spin-polarised, light settings): from 11 s to 14 s (both of those: 54 k-points) on 16 vCPUs (AMD EPYC), summing to 36 s.", "r²SCAN relaxation, 4 runs (10 atoms): from 10 s (250 k-points, 2 steps) to 22 s (90 k-points, spin-polarised, 7 steps) on 16 vCPUs (AMD EPYC), summing to 63 s.", "r²SCAN single point with band energies (10 atoms, 250 k-points, bands at 77 k-points, spin-polarised): 33 s on 16 vCPUs (AMD EPYC).", "r²SCAN single point with density of states (10 atoms, 54 k-points, 432-point k-mesh for the density of states, spin-polarised): 20 s on 16 vCPUs (AMD EPYC).", "r²SCAN+SOC single point with density of states (10 atoms, 54 k-points, 432-point k-mesh for the density of states): 41 s on 16 vCPUs (AMD EPYC).", "Together these used 59 vCPU-minutes."]}}